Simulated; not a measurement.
{"formula": "HfRuSn", "space_group": "P-62m", "property": "relaxed structure and formation energy", "method": {"name": "r²SCAN", "program": "dft", "known_error": "On alloys and other crystals with few anions or none in our tests, it missed measured formation enthalpies by 0.05 eV per atom and volumes by 1.5% on average. Its competing phases and elements may have used any of our builds. Put on one zero, their energies agreed within 0.13 meV per atom in nine of ten, but about one magnetic run in fifty ended in another state."}, "notes": ["A learned potential took the relaxation's first steps, and DFT finished it. No distortion of lower symmetry was looked for, except any that an order of spins or orbitals brings, so the crystal may be unstable against one.", "The values with spin–orbit coupling rest on a further run, with no atom moved. All the others leave it out.", "The hull is built from a list of measured and predicted phases of these elements, in the same method. Most of those were relaxed by a learned potential and then loosely by DFT, which in a few left the potential's cell as it was.", "In our tests the cohesive energies of 22 transition metals missed by 0.4 eV per atom on average, and a compound carries its elements' errors in proportion.", "The states at the Fermi level are averaged over about 0.1 eV.", "A label such as Ru1 counts that element's sites, in the structure's order.", "The formation energy is relative to hcp Hf, hcp Ru and grey Sn.", "r²SCAN puts grey tin, the reference for Sn, about 0.1 eV per atom too far below white tin, the metal (against the real difference in Mehl et al., arXiv:2010.07168). So a metal's formation energy can be about 0.1 eV too high for each Sn atom, as our fit to measured intermetallics also finds, with a wide scatter. That changes its energy above the hull only where elemental Sn is a competing phase."], "structure": {"cell": {"a": 7.613, "c": 3.298}, "sites": [["Hf", "3f", 0.388, 0, 0], ["Ru", "1a", 0, 0, 0], ["Ru", "2d", "1/3", "2/3", 0.5], ["Sn", "3g", 0.7191, 0, 0.5]], "relaxed_in": "r²SCAN", "before_relaxation": {"source": "a calculated one from the Alexandria database", "space_group": "P-62m", "cell": {"a": 7.651, "c": 3.314}, "sites": [["Hf", "3f", 0.3883, 0, 0], ["Ru", "1a", 0, 0, 0], ["Ru", "2d", "1/3", "2/3", 0.5], ["Sn", "3g", 0.7192, 0, 0.5]]}}, "values": {"formation_energy_eV_per_atom": -0.551, "energy_above_hull_meV_per_atom": 35, "cohesive_energy_eV_per_atom": 5.86, "band_gap_eV": 0.0, "states_at_fermi_level_per_eV_per_atom": 0.3, "unenhanced_sommerfeld_coefficient_mJ_per_K2_per_mol_of_atoms": 0.71, "density_g_per_cm3": 11.98, "volume_Å3_per_atom": 18.39, "magnetic_order": "none", "formation_energy_with_spin_orbit_eV_per_atom": -0.554, "band_gap_with_spin_orbit_eV": 0.0, "states_at_fermi_level_with_spin_orbit_per_eV_per_atom": 0.3, "dimensions_of_bonding": 3, "is_polar": false, "nearest_neighbours_Å": {"Ru–Sn": 2.7, "Hf–Ru": 2.88}, "neighbours": {"Hf": "5 Ru (4 at 2.88 and 1 at 2.95 Å), 6 Sn (2 at 3.01 and 4 at 3.11 Å) and 2 Hf at 3.30 Å", "Ru1": "6 Sn at 2.70 Å and 3 Hf at 2.95 Å", "Ru2": "3 Sn at 2.76 Å, 6 Hf at 2.88 Å and 2 Ru at 3.30 Å", "Sn": "4 Ru (2 at 2.70 and 2 at 2.76 Å), 6 Hf (2 at 3.01 and 4 at 3.11 Å) and 2 Sn at 3.30 Å"}, "lowest_mixture_of_other_formulas": [{"formula": "Ru2HfSn", "space_group": "Fm-3m", "share_of_atoms": 0.667, "formation_energy_eV_per_atom": -0.683, "structure_is_from": "the Materials Project"}, {"formula": "Hf5Sn4", "space_group": "P6_3/mcm", "share_of_atoms": 0.25, "formation_energy_eV_per_atom": -0.436, "structure_is_from": "the Materials Project"}, {"formula": "HfSn2", "space_group": "P6_222", "share_of_atoms": 0.083, "formation_energy_eV_per_atom": -0.264, "structure_is_from": "the Materials Project"}], "energy_above_that_mixture_meV_per_atom": 35}, "notes_on_the_results": {"notes": ["Another structure of this formula, one built by analogy with a form of HfRuSi, in space group Ima2, lies 123 meV per atom above the crystal.", "No lower state came from starting with parallel or opposed spins."]}, "run_times": {"relaxation_and_ground_state": ["The learned potential PET-MAD, first guess at the structure, which DFT may not use (9 atoms): 23 s on 4 vCPUs (AMD EPYC).", "r²SCAN single point, 10 runs: from 26 s (9 atoms, 275 k-points, light settings) to 1.9 min (18 atoms, 150 k-points, spin-polarised, light settings) on 4 vCPUs (Intel Xeon), summing to 8.3 min.", "r²SCAN single point, 2 runs (18 atoms, spin-polarised, light settings): 57 s (198 k-points) and 2.0 min (216 k-points) on 16 vCPUs (Intel Xeon).", "r²SCAN relaxation (9 atoms, 275 k-points, 5 steps): 58 s on 4 vCPUs (Intel Xeon).", "r²SCAN single point with band energies, 2 runs (9 atoms, 300 k-points): 16 s (bands at 144 k-points) and 54 s (bands at 402 k-points) on 16 vCPUs (Intel Xeon).", "r²SCAN single point with band energies (9 atoms, 300 k-points, bands at 6 k-points): 30 s on 4 vCPUs (Intel Xeon).", "r²SCAN single point with density of states (9 atoms, 144 k-points, 1,152-point k-mesh for the density of states): 59 s on 4 vCPUs (Intel Xeon).", "r²SCAN+SOC single point with density of states (9 atoms, 144 k-points, 1,152-point k-mesh for the density of states): 89 s on 16 vCPUs (Intel Xeon).", "Together these used 2.3 vCPU-hours."]}}